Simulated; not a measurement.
{"formula": "CaY2S4", "space_group": "Pnma", "property": "point defect", "of": {"defect": "Y vacancy", "site": ["Y", "4c", 0.3917, 0.25, 0.9168]}, "method": {"name": "HSE06 supercell at one k-point, with the atoms held where r²SCAN left them after a search in PBEsol, and corrected for its size", "program": "VASP 6.6.1, with our DFT code for the band gap and the permittivities, and pydefect 0.10.1 for the correction", "known_error": "This sort of defect wasn't checked systematically, but donors' levels deeper than 0.1 eV were 0.3 eV from measured ones on average, and anion vacancies' 0.5 eV; it binds localised holes less deeply than our study in r²SCAN, by up to 2 eV in the widest gaps."}, "notes": ["The remaining notes are on the crystal's structure and ground state.", "The gap in r²SCAN is typically 20 to 30% too narrow, by our tests."], "caution": "Some of these results are doubtful; see the notes after them.", "values": {"host_band_gap_eV": 2.47, "stable_charges": null, "transition_levels": [{"charges": "+3/+1", "above_valence_band_eV": null, "below_conduction_band_eV": null}, {"charges": "+1/-1", "above_valence_band_eV": null, "below_conduction_band_eV": null}, {"charges": "-1/-3", "above_valence_band_eV": 1.17, "below_conduction_band_eV": 1.29}]}, "structure": {"cell": {"a": 12.997, "b": 3.898, "c": 13.133}, "sites": [["Ca", "4c", 0.1298, 0.25, 0.0819], ["Y", "4c", 0.3541, 0.25, 0.2967], ["Y", "4c", 0.3917, 0.25, 0.9168], ["S", "4c", 0.0288, 0.25, 0.8824], ["S", "4c", 0.2442, 0.25, 0.4744], ["S", "4c", 0.2821, 0.25, 0.737], ["S", "4c", 0.4672, 0.25, 0.1173]], "relaxed_in": "r²SCAN", "starting_structure": "a calculated one from the Materials Project"}, "ground_state": {"method": "r²SCAN", "program": "our DFT code", "energy_above_hull_meV_per_atom": 0, "magnetic_order": "none"}, "notes_on_the_results": {"notes": ["Charges from +3 to −3 were calculated, in a supercell of 84 atoms whose images lie 11.7 Å apart. There, at one mean-value k-point, away from Γ, VASP relaxed 55 defect structures with PBEsol, and then, with r²SCAN, the best at each charge that the defect held. A relaxation stops, often at its first step in the second functional, once it is predicted to gain under 4 meV more in the first or 8 meV in the second, and that gain is counted. One that runs out of steps may have up to 50 meV left. The size correction (after Kumagai and Oba) uses a static permittivity of 14.3 to 15.5 by axis. Of two sites it is on the one that is lowest at a charge of −3, by 0.10 eV in PBEsol. Its other charges were started only there, and on another site its levels may differ.", "VASP then ran HSE06 on seven of the defect's structures and on the perfect cell, with the atoms held. Those are the states that were stable in r²SCAN or might become so, and the hybrid hasn't tested any other charge. The valence-band top is the perfect cell's highest level, moved by r²SCAN's step from its k-point to the true top, and the gap of 2.5 eV is HSE06's by our DFT code.", "As the Fermi level rises through the gap, the defect's charge seems to go from +3 to +1, then −1, then −3. (+3/+1) isn't settled, and came out 0.25 eV above the valence-band top and 2.22 eV below the conduction-band bottom. It takes more than one electron at once, but there the charge +2 lies 0.04 eV higher, so near that a negative U isn't shown. (+1/−1) isn't settled: at a charge of 0, its hole might trap itself in so polar a crystal, and no distortion that would trap it was calculated. Whatever that state's energy, the charges +1 and −1 cross 1.05 eV above the valence-band top and 1.41 eV below the conduction-band bottom, so the acceptor level is at least that deep. The charge of +1 may not be stable at all, since the state at a charge of 0 may lie lower. (−1/−3) lies 1.17 eV above the valence-band top and 1.29 eV below the conduction-band bottom. It takes more than one electron at once (negative U), and there the charge −2 lies 0.20 eV higher.", "Counting from the valence-band top, the study from r²SCAN's energies, in the same gap, has (+3/+2) at 0.16 eV; (+2/+1) at 0.33 eV; (+1/−1) unsettled at 0.96 eV; (−1/−2) unsettled at 0.98 eV; (−2/−3) at 1.21 eV. That study's energy at a charge of −2 isn't plain r²SCAN's, whose self-interaction tends to spread a carrier. The trapped hole's energy is taken from its orbital, as calculated in the same structure without that carrier.", "At a charge of −3, its 6 nearest S (at first 2.71 to 2.81 Å away) move by 0.1 to 0.4 Å outwards. At a charge of −1, its 6 nearest S (at first 2.71 to 2.81 Å away) move by 0.1 to 0.9 Å outwards, and two S have formed a bond of 2.11 Å. At a charge of +1, one S atom nearby moves 2.8 Å, into the empty site, and then has 2 S at 2.10 Å. At a charge of +3, one S atom nearby moves 3.0 Å, into the empty site, and then has 3 S at 2.08 to 2.15 Å.", "With self-interaction taken out, the study in r²SCAN traps a hole 1.21 eV from the valence-band top, at a charge of −2. Methods can differ by half an eV or more on such a carrier, even on one structure.", "At a charge of −1 or above, the vacancy's holes can bond the anions around it in many ways. So further starting structures brought those anions together, or moved one towards the empty site. The most promising new structures, if any, were also relaxed in r²SCAN, and count where it finds them clearly lower. A still lower one isn't ruled out. That near the valence-band top, and at so high a charge, (+3/+1) may not lie in the gap at all, given the error of the correction for the cell's size.", "At a charge of +3 it has in effect become S on Y's site beside a vacancy of S. No barrier to that change was calculated, so a plain vacancy may persist, with other levels. Only the nearest neighbours are listed, so longer bonds may be left out.", "The study in r²SCAN has these doubts, which the hybrid hasn't tested. With the Fermi level at the conduction-band bottom, Ca on Y's site and a distant vacancy of Ca together cost 1.0 eV less, so there this vacancy may turn into such a pair.", "HSE06 often makes so wide a gap too narrow, by a few tenths of an eV or, in the widest, by over 2 eV, so levels may lie further from one edge or both than is given, and one just inside the true gap may be missed.", "The remaining notes are on the crystal's structure and ground state.", "Learned potentials relaxed some other structures of this formula and put them higher, and DFT didn't calculate them, so one may still be lower."]}, "run_times": {"this_property": ["Our DFT code, r²SCAN single point (28 atoms, 20 k-points): 20 s on 4 vCPUs (AMD EPYC).", "Our DFT code, HSE06 single point (28 atoms, 24 k-points): 3.9 min on 32 vCPUs (AMD EPYC).", "Our DFT code, r²SCAN single point with band energies (28 atoms, 32 k-points, bands at 4 k-points): 10 s on 16 vCPUs (AMD EPYC).", "Our DFT code, r²SCAN DFPT Γ-point phonons, permittivity and Born charges with their ground state (28 atoms, 24 k-points, further k-points of its own for the field's response): 3.6 min on 16 vCPUs (AMD EPYC).", "pydefect, finite-size charge corrections, 73 runs: 2 to 4 s each on 4 vCPUs, summing to 2.8 min.", "Its runs, timed or not, include those on the perfect crystal, and the semilocal search for the defect's structures."]}}